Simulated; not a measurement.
{"formula": "TlCaZrF7", "space_group": "Cmcm", "property": "electric field gradients and quadrupole couplings", "method": {"name": "r²SCAN", "program": "dft", "known_error": "In our tests on 74 crystals, 83 quadrupole couplings of various elements lay typically 10% from the measured ones, and within 25% four times in five, though small ones can be far off."}, "notes": ["The gradients are for atoms at rest. Vzz is the tensor's principal value of largest size. A coupling is the size of eQVzz/h, for the isotope's tabulated quadrupole moment Q (Stone, IAEA, INDC(NDS)-0833, 2021). A site's number counts its element's sites in the structure's order.", "Spin–orbit coupling is left out, which can move the gradients at and beside Tl. In our tests it moved some heavy elements' by next to nothing, and Bi's in Bi₂Se₃ by over half.", "We haven't compared a gradient at Tl with measurement, so the known error doesn't cover it.", "The remaining notes are on the crystal's structure and ground state.", "The gap of a halide in r²SCAN is typically 25 to 35% too narrow, by our tests.", "With spin–orbit coupling a gap in r²SCAN is usually too narrow, so it needn't be nearer the real one than the gap without."], "caution": "Some of these results are doubtful; see the notes after them.", "structure": {"cell": {"a": 6.894, "b": 11.119, "c": 8.531}, "sites": [["Tl", "4a", 0, 0, 0], ["Ca", "4c", 0, 0.3096, 0.25], ["Zr", "4c", 0, 0.6951, 0.25], ["F", "4c", 0, 0.5119, 0.25], ["F", "8f", 0, 0.295, 0.5133], ["F", "8g", 0.1758, 0.8504, 0.25], ["F", "8g", 0.2066, 0.1432, 0.25]], "relaxed_in": "r²SCAN", "starting_structure": "a calculated one from the Materials Project"}, "values": {"sites": {"Tl": {"Vzz_1e21_V_per_m2": -6.58, "asymmetry": 0.64}, "Ca": {"Vzz_1e21_V_per_m2": -1.37, "asymmetry": 0.83, "Vzz_axis": "along a (towards a neighbouring F)", "isotope": "43Ca", "quadrupole_coupling_size_MHz": 1.35, "highest_NQR_line_MHz": 0.268}, "Zr": {"Vzz_1e21_V_per_m2": -2.59, "asymmetry": 0.15, "isotope": "91Zr", "quadrupole_coupling_size_MHz": 11.0, "highest_NQR_line_MHz": 3.29}, "F1": {"Vzz_1e21_V_per_m2": -6.1, "asymmetry": 0.9}, "F2": {"Vzz_1e21_V_per_m2": 3.51, "asymmetry": 0.13}, "F3": {"Vzz_1e21_V_per_m2": -3.91, "asymmetry": 0.99}, "F4": {"Vzz_1e21_V_per_m2": 4.34, "asymmetry": 0.99}}}, "ground_state": {"method": "r²SCAN", "program": "dft", "energy_above_hull_meV_per_atom": 2, "magnetic_order": "none"}, "notes_on_the_results": {"notes": ["Where the asymmetry is near 1, Vzz's sign and axis say little."]}, "run_times": {"this_property": ["r²SCAN single point with electric field gradients (20 atoms, 144 k-points): 17 s on 4 vCPUs (Intel Xeon)."]}}